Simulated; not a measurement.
{"material": "Na₀.₅Ag₀.₅NbO₃/K₀.₅Na₀.₅SbO₃ on Na₀.₅Ag₀.₅NbO₃(001)", "family": "junctions of perovskite oxides", "design": {"substrate": "Na0.5Ag0.5NbO3", "face": "001", "first": "Na0.5Ag0.5NbO3", "second": "K0.5Na0.5SbO3"}, "junction": "Na₀.₅Ag₀.₅NbO₃/K₀.₅Na₀.₅SbO₃ on Na₀.₅Ag₀.₅NbO₃(001)", "structure": "perovskite", "substrate": "Na₀.₅Ag₀.₅NbO₃", "face": "(001)", "method": {"program": "dft", "version": "0.2.0 for most permittivities and relaxations of superlattices", "settings": "PAW at 520 eV. Each layer is relaxed in r²SCAN as a strained bulk crystal. Its band edges are those of a dielectric-dependent hybrid, which is PBE0 with its share of exact exchange set once to the inverse of the layer's electronic permittivity in r²SCAN. r²SCAN adds the shifts from a finer k-mesh and from spin–orbit coupling. The potentials at the atoms of an r²SCAN superlattice line up the two layers, whose middles are held while the interfaces relax, and the barriers are the mean of its two interfaces'."}, "check_against_measurements": {"summary": "The barrier for holes was compared with five measured junctions (Schafranek et al., 2011; Treske et al., 2015; Baniecki et al., 2017; Kim et al., 2019; Hoffmann et al., 2026), which are too few for a verdict. Two of the five are photoemission values that their authors think 0.3 and 0.4 eV too small, and two more junctions were left out since laboratories disagree. Its mean error was 0.58 eV in a value, more than the measured values' mean size of 0.34 eV, and 0.43 eV in a change between two junctions, which beats predicting no change (0.73 eV) only through one of the five. Two barriers calculated as 1.1 eV were measured as 0.16 and 0.30 eV, and one calculated as −0.54 eV as 0.15 eV. HSE06, which hadn't been chosen beforehand, did better on the same five, with 0.37 eV in a value and 0.16 eV in a change. The barrier for electrons did worse than predicting no change, with a mean error of 1.2 eV on six junctions, whose values were derived from valence offsets and gaps, or from tunnelling fits that their authors call underestimates (Kim et al., 2017 and 2019; Cho et al., 2021). Alloys and the gaps are unchecked.", "properties": {"barrier for holes": {"bar": "missed, with too few cases, an error in a change of 0.43 eV, against a bar of 0.35 and 0.73 for predicting no change, and an error in a value of 0.58 eV, against a bar of 0.17", "least_change_taken_as_resolved": "0.75 eV"}}, "failed": {"barrier for electrons": "an error in a change of 0.83 eV, against a bar of 0.13 and 0.27 for predicting no change"}}, "warnings": "An alloy is one small ordered cell, the interfaces are undoped, and the atoms don't vibrate. Whether a layer could be grown, or would relax its strain, separate or take another structure, is untested. Each bulk layer keeps a centre of inversion, so a ferroelectric is calculated unpolarised. The superlattice's free planes can polarise. In five junctions with a titanate, barring their moves in the plane changed the r²SCAN line-up by up to 0.05 eV. Relaxed in the DFT code's r²SCAN, eleven alloys' lattice constants lay from 0.1% below to 0.8% above the interpolated ones, so an alloy's strains can be out by that much. Two B cations in equal amounts are in rock-salt order, whose gap may be far from a random alloy's. The layers share an AO plane at one interface and a BO₂ plane at the other, and the barriers are the mean of the two. Those planes leave no charge even where the cations' valences differ, so any electron gas is left out.", "definitions": "The barrier for electrons is the second layer's conduction edge less the first's, and that for holes is the first's valence edge less the second's. Of the four methods, the last is the result, and the only one that the check against measurements speaks of. The substrate only sets the lattice in the plane. Strain is positive under tension, against a lattice that in an alloy is interpolated linearly between calculated ones.", "barriers_from_the_first_layer_into_the_second_eV": {"r²SCAN": {"electrons": -1.186, "holes": 0.68}, "HSE06": {"electrons": -1.462, "holes": 0.755}, "dielectric-dependent hybrid": {"electrons": -1.296, "holes": 1.258}, "that hybrid with spin–orbit coupling": {"electrons": -1.292, "holes": 1.35}}, "calculated_alignment": "staggered (type II)", "layers": [{"material": "Na₀.₅Ag₀.₅NbO₃", "is_an_ordered_model_of_an_alloy": true, "strains_along_the_cell_vectors_in_the_plane_percent": [0.0, 0.0], "principal_strains_in_the_plane_percent": [-0.0, -0.0], "strain_along_the_growth_percent": 0.4, "mean_bonds_A": {"Nb–O": 1.989}, "mean_B_O_B_angles_degrees": {"in the plane": 158.2, "across the plane": 160.6}, "electronic_permittivity_r2scan": 6.39, "share_of_exact_exchange": 0.157, "orbitals_of_the_edges_r2scan": {"valence": {"O 2p": 0.421, "Ag 4d": 0.577}, "conduction": {"Nb 4d": 0.999}}, "gap_eV": {"r²SCAN": 1.636, "HSE06": 2.643, "dielectric-dependent hybrid": 2.576, "that hybrid with spin–orbit coupling": 2.486}, "structure_before_relaxing_A": {"symbols": ["O", "O", "O", "O", "O", "O", "O", "O", "O", "O", "O", "O", "Nb", "Nb", "Nb", "Nb", "Na", "Ag", "Na", "Ag"], "cell": [[5.523, 0.0, 0.0], [0.0, 5.523, 0.0], [0.0, 0.0, 7.811]], "positions": [[1.242675, 1.518825, -0.195268], [4.004175, 1.242675, 0.195268], [1.518825, 4.280325, -0.195268], [4.280325, 4.004175, 0.195268], [0.276161, 0.0, 1.95275], [2.485339, 2.7615, 1.95275], [1.242675, 1.518825, 4.100768], [4.004175, 1.242675, 3.710232], [1.518825, 4.280325, 4.100768], [4.280325, 4.004175, 3.710232], [-0.276161, 0.0, 5.85825], [3.037661, 2.7615, 5.85825], [0.0, 0.0, 0.0], [2.7615, 2.7615, 0.0], [0.0, 0.0, 3.9055], [2.7615, 2.7615, 3.9055], [2.7615, 0.0, 1.95275], [0.0, 2.7615, 1.95275], [2.7615, 0.0, 5.85825], [0.0, 2.7615, 5.85825]]}, "structure_after_relaxing_A": {"symbols": ["O", "O", "O", "O", "O", "O", "O", "O", "O", "O", "O", "O", "Nb", "Nb", "Nb", "Nb", "Na", "Ag", "Na", "Ag"], "cell": [[5.523, 0.0, 0.0], [0.0, 5.523, 0.0], [0.0, 0.0, 7.841912]], "positions": [[1.19923, 1.562246, 7.50599], [3.909585, 1.148121, 0.00231], [1.613415, 4.374879, 7.839602], [4.32377, 3.960754, 0.335922], [0.205526, 0.265527, 1.960478], [2.493394, 2.560063, 1.960478], [1.19923, 1.562246, 4.256878], [3.909585, 1.148121, 3.918646], [1.613415, 4.374879, 3.923266], [4.32377, 3.960754, 3.585034], [5.317474, -0.265527, 5.881434], [3.029606, 2.962937, 5.881434], [-0.0, 0.0, -0.0], [2.7615, 2.7615, -0.0], [-0.0, 0.0, 3.920956], [2.7615, 2.7615, 3.920956], [2.782701, -0.022257, 1.960478], [0.037446, 2.722752, 1.960478], [2.740299, 0.022257, 5.881434], [-0.037446, 2.800248, 5.881434]]}}, {"material": "K₀.₅Na₀.₅SbO₃", "is_an_ordered_model_of_an_alloy": true, "strains_along_the_cell_vectors_in_the_plane_percent": [0.13, 0.13], "principal_strains_in_the_plane_percent": [0.13, 0.13], "strain_along_the_growth_percent": 0.67, "mean_bonds_A": {"Sb–O": 1.982}, "mean_B_O_B_angles_degrees": {"in the plane": 162.0, "across the plane": 162.3}, "electronic_permittivity_r2scan": 4.19, "share_of_exact_exchange": 0.238, "orbitals_of_the_edges_r2scan": {"valence": {"O 2p": 0.999}, "conduction": {"O 2s": 0.151, "O 2p": 0.488, "Sb 5s": 0.33, "K 4s": 0.013, "Na 3s": 0.015}}, "gap_eV": {"r²SCAN": 1.13, "HSE06": 1.936, "dielectric-dependent hybrid": 2.539, "that hybrid with spin–orbit coupling": 2.544}, "structure_before_relaxing_A": {"symbols": ["O", "O", "O", "O", "O", "O", "O", "O", "O", "O", "O", "O", "Sb", "Sb", "Sb", "Sb", "K", "Na", "K", "Na"], "cell": [[5.523, 0.0, 0.0], [0.0, 5.523, 0.0], [0.0, 0.0, 7.795066]], "positions": [[1.242675, 1.518825, -0.194872], [4.004175, 1.242675, 0.194872], [1.518825, 4.280325, -0.194872], [4.280325, 4.004175, 0.194872], [0.276157, 0.0, 1.948767], [2.485343, 2.7615, 1.948767], [1.242675, 1.518825, 4.092405], [4.004175, 1.242675, 3.702661], [1.518825, 4.280325, 4.092405], [4.280325, 4.004175, 3.702661], [-0.276157, 0.0, 5.8463], [3.037657, 2.7615, 5.8463], [0.0, 0.0, 0.0], [2.7615, 2.7615, 0.0], [0.0, 0.0, 3.897533], [2.7615, 2.7615, 3.897533], [2.7615, 0.0, 1.948767], [0.0, 2.7615, 1.948767], [2.7615, 0.0, 5.8463], [0.0, 2.7615, 5.8463]]}, "structure_after_relaxing_A": {"symbols": ["O", "O", "O", "O", "O", "O", "O", "O", "O", "O", "O", "O", "Sb", "Sb", "Sb", "Sb", "K", "Na", "K", "Na"], "cell": [[5.523, 0.0, 0.0], [0.0, 5.523, 0.0], [0.0, 0.0, 7.853085]], "positions": [[1.183416, 1.578087, 7.569248], [3.986585, 1.225088, -4.3e-05], [1.536415, 4.297912, 7.853128], [4.339584, 3.944913, 0.283837], [0.148561, 0.267905, 1.963271], [2.493614, 2.612907, 1.963271], [1.183416, 1.578087, 4.210379], [3.986585, 1.225088, 3.926585], [1.536415, 4.297912, 3.926499], [4.339584, 3.944913, 3.642706], [5.374439, -0.267905, 5.889814], [3.029386, 2.910093, 5.889814], [0.0, 0.0, 0.0], [2.7615, 2.7615, 0.0], [0.0, 0.0, 3.926542], [2.7615, 2.7615, 3.926542], [2.805055, -0.043557, 1.963271], [0.057736, 2.703998, 1.963271], [2.717945, 0.043557, 5.889814], [-0.057736, 2.819002, 5.889814]]}}], "superlattice": {"thicknesses_A": {"K₀.₅Na₀.₅SbO₃": 21.6, "Na₀.₅Ag₀.₅NbO₃": 25.5}, "atoms_held": [1, 3, 6, 8, 11, 14, 17, 20, 23, 26, 29, 31, 34, 36, 39, 42, 45, 48, 51, 53, 56, 59, 63, 66, 70, 73, 76, 79, 82, 85, 89, 92, 95, 98, 102, 105, 108, 111, 115, 118], "structure_before_relaxing_A": {"symbols": ["O", "O", "O", "O", "O", "O", "O", "O", "O", "O", "O", "O", "O", "O", "O", "O", "O", "O", "O", "O", "O", "O", "O", "O", "O", "O", "O", "O", "O", "O", "O", "O", "O", "Sb", "Sb", "Sb", "Sb", "Sb", "Sb", "Sb", "Sb", "Sb", "Sb", "Sb", "K", "K", "K", "Na", "Na", "Na", "K", "K", "Na", "Na", "Na", "O", "O", "O", "O", "O", "O", "O", "O", "O", "O", "O", "O", "O", "O", "O", "O", "O", "O", "O", "O", "O", "O", "O", "O", "O", "O", "O", "O", "O", "O", "O", "O", "O", "O", "O", "O", "O", "O", "O", "Nb", "Nb", "Nb", "Nb", "Nb", "Nb", "Nb", "Nb", "Nb", "Nb", "Nb", "Nb", "Nb", "Na", "Na", "Na", "Ag", "Ag", "Ag", "Na", "Na", "Na", "Na", "Ag", "Ag", "Ag"], "cell": [[5.523, 0.0, 0.0], [0.0, 5.523, 0.0], [0.0, 0.0, 47.082198]], "positions": [[1.183416, 1.578087, 46.798361], [1.183416, 1.578087, 7.569248], [1.183416, 1.578087, 15.422333], [3.986585, 1.225088, 7.853042], [3.986585, 1.225088, 15.706127], [1.536415, 4.297912, 4.3e-05], [1.536415, 4.297912, 7.853128], [1.536415, 4.297912, 15.706213], [4.339584, 3.944913, 8.136922], [4.339584, 3.944913, 15.990007], [0.148561, 0.267905, 1.963271], [0.148561, 0.267905, 9.816356], [0.148561, 0.267905, 17.669441], [2.493614, 2.612907, 1.963271], [2.493614, 2.612907, 9.816356], [2.493614, 2.612907, 17.669441], [1.183416, 1.578087, 4.210379], [1.183416, 1.578087, 12.063464], [1.183416, 1.578087, 19.916549], [3.986585, 1.225088, 3.926585], [3.986585, 1.225088, 11.77967], [3.986585, 1.225088, 19.632755], [1.536415, 4.297912, 3.926499], [1.536415, 4.297912, 11.779584], [1.536415, 4.297912, 19.632669], [4.339584, 3.944913, 3.642706], [4.339584, 3.944913, 11.495791], [4.339584, 3.944913, 19.348876], [5.374439, 5.255095, 5.889814], [5.374439, 5.255095, 13.742899], [3.029386, 2.910093, 5.889814], [3.029386, 2.910093, 13.742899], [3.029386, 2.910093, 21.595984], [0.0, 0.0, 0.0], [0.0, 0.0, 7.853085], [0.0, 0.0, 15.70617], [2.7615, 2.7615, 7.853085], [2.7615, 2.7615, 15.70617], [0.0, 0.0, 3.926542], [0.0, 0.0, 11.779627], [0.0, 0.0, 19.632712], [2.7615, 2.7615, 3.926542], [2.7615, 2.7615, 11.779627], [2.7615, 2.7615, 19.632712], [2.805055, 5.479443, 1.963271], [2.805055, 5.479443, 9.816356], [2.805055, 5.479443, 17.669441], [0.057736, 2.703998, 1.963271], [0.057736, 2.703998, 9.816356], [0.057736, 2.703998, 17.669441], [2.717945, 0.043557, 5.889814], [2.717945, 0.043557, 13.742899], [5.465264, 2.819002, 5.889814], [5.465264, 2.819002, 13.742899], [5.465264, 2.819002, 21.595984], [1.19923, 1.562246, 23.22054], [1.19923, 1.562246, 31.062452], [1.19923, 1.562246, 38.904364], [3.909585, 1.148121, 23.558772], [3.909585, 1.148121, 31.400684], [3.909585, 1.148121, 39.242596], [3.909585, 1.148121, 0.00231], [1.613415, 4.374879, 23.554152], [1.613415, 4.374879, 31.396064], [1.613415, 4.374879, 39.237976], [4.32377, 3.960754, 23.892384], [4.32377, 3.960754, 31.734296], [4.32377, 3.960754, 39.576208], [4.32377, 3.960754, 0.335922], [0.205526, 0.265527, 25.51694], [0.205526, 0.265527, 33.358852], [0.205526, 0.265527, 41.200764], [2.493394, 2.560063, 25.51694], [2.493394, 2.560063, 33.358852], [2.493394, 2.560063, 41.200764], [1.19923, 1.562246, 27.81334], [1.19923, 1.562246, 35.655252], [1.19923, 1.562246, 43.497164], [3.909585, 1.148121, 27.475108], [3.909585, 1.148121, 35.31702], [3.909585, 1.148121, 43.158932], [1.613415, 4.374879, 27.479728], [1.613415, 4.374879, 35.32164], [1.613415, 4.374879, 43.163552], [4.32377, 3.960754, 27.141496], [4.32377, 3.960754, 34.983408], [4.32377, 3.960754, 42.82532], [5.317474, 5.257473, 21.595984], [5.317474, 5.257473, 29.437896], [5.317474, 5.257473, 37.279808], [5.317474, 5.257473, 45.12172], [3.029606, 2.962937, 29.437896], [3.029606, 2.962937, 37.279808], [3.029606, 2.962937, 45.12172], [0.0, 0.0, 23.556462], [0.0, 0.0, 31.398374], [0.0, 0.0, 39.240286], [2.7615, 2.7615, 23.556462], [2.7615, 2.7615, 31.398374], [2.7615, 2.7615, 39.240286], [2.7615, 2.7615, 0.0], [0.0, 0.0, 27.477418], [0.0, 0.0, 35.31933], [0.0, 0.0, 43.161242], [2.7615, 2.7615, 27.477418], [2.7615, 2.7615, 35.31933], [2.7615, 2.7615, 43.161242], [2.782701, 5.500743, 25.51694], [2.782701, 5.500743, 33.358852], [2.782701, 5.500743, 41.200764], [0.037446, 2.722752, 25.51694], [0.037446, 2.722752, 33.358852], [0.037446, 2.722752, 41.200764], [2.740299, 0.022257, 21.595984], [2.740299, 0.022257, 29.437896], [2.740299, 0.022257, 37.279808], [2.740299, 0.022257, 45.12172], [5.485554, 2.800248, 29.437896], [5.485554, 2.800248, 37.279808], [5.485554, 2.800248, 45.12172]]}, "structure_after_relaxing_A": {"symbols": ["O", "O", "O", "O", "O", "O", "O", "O", "O", "O", "O", "O", "O", "O", "O", "O", "O", "O", "O", "O", "O", "O", "O", "O", "O", "O", "O", "O", "O", "O", "O", "O", "O", "Sb", "Sb", "Sb", "Sb", "Sb", "Sb", "Sb", "Sb", "Sb", "Sb", "Sb", "K", "K", "K", "Na", "Na", "Na", "K", "K", "Na", "Na", "Na", "O", "O", "O", "O", "O", "O", "O", "O", "O", "O", "O", "O", "O", "O", "O", "O", "O", "O", "O", "O", "O", "O", "O", "O", "O", "O", "O", "O", "O", "O", "O", "O", "O", "O", "O", "O", "O", "O", "O", "Nb", "Nb", "Nb", "Nb", "Nb", "Nb", "Nb", "Nb", "Nb", "Nb", "Nb", "Nb", "Nb", "Na", "Na", "Na", "Ag", "Ag", "Ag", "Na", "Na", "Na", "Na", "Ag", "Ag", "Ag"], "cell": [[5.523, 0.0, 0.0], [0.0, 5.523, 0.0], [0.0, 0.0, 47.082198]], "positions": [[1.253715, 1.49742, 46.81602], [1.183416, 1.578087, 7.569248], [1.179185, 1.58267, 15.427372], [3.986585, 1.225088, 7.853042], [3.983799, 1.221713, 15.716052], [1.555055, 4.284729, -0.035217], [1.536415, 4.297912, 7.853128], [1.540096, 4.301052, 15.717469], [4.339584, 3.944913, 8.136922], [4.342565, 3.942278, 15.986934], [0.139536, 0.28366, 1.95798], [0.148561, 0.267905, 9.816356], [0.147681, 0.272995, 17.68018], [2.574167, 2.622336, 1.967619], [2.493614, 2.612907, 9.816356], [2.49027, 2.612435, 17.680078], [1.180103, 1.584151, 4.204169], [1.183416, 1.578087, 12.063464], [1.178731, 1.582832, 19.943714], [3.987648, 1.226041, 3.937575], [3.986585, 1.225088, 11.77967], [3.927878, 1.13999, 19.7435], [1.533978, 4.299294, 3.895145], [1.536415, 4.297912, 11.779584], [1.621579, 4.356681, 19.740395], [4.340374, 3.952717, 3.652015], [4.339584, 3.944913, 11.495791], [4.410678, 3.873837, 19.313984], [5.383065, 5.25208, 5.889922], [5.374439, 5.255095, 13.742899], [3.023127, 2.915397, 5.89052], [3.029386, 2.910093, 13.742899], [3.023674, 2.952056, 21.587269], [0.009917, -0.024184, -0.010406], [0.0, 0.0, 7.853085], [0.000508, -0.000723, 15.710678], [2.7615, 2.7615, 7.853085], [2.762658, 2.761208, 15.710644], [0.000939, 0.00545, 3.924548], [0.0, 0.0, 11.779627], [0.009009, -0.01977, 19.647135], [2.764128, 2.763549, 3.929899], [2.7615, 2.7615, 11.779627], [2.781533, 2.752729, 19.646994], [2.810877, 5.490973, 1.942227], [2.805055, 5.479443, 9.816356], [2.814667, 5.470582, 17.6951], [0.075126, 2.710405, 2.001997], [0.057736, 2.703998, 9.816356], [0.074669, 2.688504, 17.631071], [2.716133, 0.041703, 5.885137], [2.717945, 0.043557, 13.742899], [5.46339, 2.818441, 5.888907], [5.465264, 2.819002, 13.742899], [5.468943, 2.81446, 21.570739], [1.188249, 1.573158, 23.217139], [1.19923, 1.562246, 31.062452], [1.199298, 1.560735, 38.905328], [3.914919, 1.144826, 23.543436], [3.909585, 1.148121, 31.400684], [3.910847, 1.146924, 39.235581], [3.987367, 1.192024, -0.083324], [1.616799, 4.369724, 23.545184], [1.613415, 4.374879, 31.396064], [1.61301, 4.37429, 39.242366], [4.352418, 3.932068, 23.819572], [4.32377, 3.960754, 31.734296], [4.324617, 3.960295, 39.577306], [4.341677, 3.948637, 0.303963], [0.192068, 0.25282, 25.502403], [0.205526, 0.265527, 33.358852], [0.19546, 0.268003, 41.205279], [2.508854, 2.568403, 25.502435], [2.493394, 2.560063, 33.358852], [2.501314, 2.549462, 41.195738], [1.196125, 1.564611, 27.793904], [1.19923, 1.562246, 35.655252], [1.206934, 1.562095, 43.489348], [3.907509, 1.144849, 27.469987], [3.909585, 1.148121, 35.31702], [3.917454, 1.151141, 43.161732], [1.615516, 4.375926, 27.470388], [1.613415, 4.374879, 35.32164], [1.624206, 4.379225, 43.131663], [4.328042, 3.955733, 27.139614], [4.32377, 3.960754, 34.983408], [4.331526, 3.959902, 42.833696], [5.334271, 5.258675, 21.587103], [5.323122, 5.261174, 29.4337], [5.317474, 5.257473, 37.279808], [5.33987, 5.242049, 45.119732], [3.024448, 2.958772, 29.433546], [3.029606, 2.962937, 37.279808], [2.999461, 2.969731, 45.114344], [0.006959, 0.005875, 23.537494], [0.0, 0.0, 31.398374], [-0.000186, -0.000497, 39.239331], [2.755922, 2.755016, 23.537471], [2.7615, 2.7615, 31.398374], [2.762698, 2.760521, 39.239522], [2.794693, 2.757213, -0.013341], [-0.000386, -0.001516, 27.467771], [0.0, 0.0, 35.31933], [0.008545, -0.001588, 43.161184], [2.76213, 2.760727, 27.467701], [2.7615, 2.7615, 35.31933], [2.767639, 2.762571, 43.155139], [2.785772, 5.499035, 25.502209], [2.782701, 5.500743, 33.358852], [2.788897, 5.505755, 41.197454], [0.036291, 2.724875, 25.497792], [0.037446, 2.722752, 33.358852], [0.042156, 2.723385, 41.199488], [2.742401, 0.01884, 21.619473], [2.738903, 0.022316, 29.432294], [2.740299, 0.022257, 37.279808], [2.744758, 0.016701, 45.090965], [5.484805, 2.799482, 29.431325], [5.485554, 2.800248, 37.279808], [5.497818, 2.767575, 45.124307]]}}, "run_times": ["r²SCAN relaxation of a strained layer in the DFT code, 4 runs (20 atoms): 44 to 99 s each on 16 vCPUs (AMD EPYC).", "r²SCAN bands and permittivity of a strained layer in the DFT code, 2 runs (20 atoms): 90 to 178 s each on 16 vCPUs (AMD EPYC).", "r²SCAN, HSE06, dielectric-dependent hybrid and spin–orbit levels of a strained layer in the DFT code, 2 runs (20 atoms): 91 to 128 s each on 16 vCPUs (AMD EPYC).", "r²SCAN relaxation of the superlattice (120 atoms): 147 s on 16 vCPUs (AMD EPYC)."]}